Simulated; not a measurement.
{"formula": "Ba2RhH5", "space_group": "I4mm", "property": "spin–orbit splittings at the band edges", "method": {"name": "r²SCAN with spin–orbit coupling", "program": "dft", "known_error": "In our tests on 11 semiconductors with no atom heavier than tellurium, r²SCAN's split-off energies were typically 5% under the measured ones (in Carrier and Wei, arXiv:cond-mat/0403409), while its gaps are usually too narrow, and its spin splittings have had only one test against measurement (Sakano et al., arXiv:1205.3005)."}, "notes": ["The bands, and so the gap, were made self-consistent with spin–orbit coupling, with no atom moved.", "Coordinates of k are in the reciprocal axes of the conventional cell."], "values": {"r²SCAN_gap_without_the_coupling_eV": 0.53, "r²SCAN_gap_with_the_coupling_eV": 0.52, "valence_top_at": "near k = (0.48, 0.44, 0.5)", "conduction_bottom_at": "zone-boundary point k = (0.5, 0.5, 0.5)", "valence_spin_splitting_meV": 20, "conduction_spin_splitting_meV": 0}, "structure": {"cell": {"a": 5.635, "c": 8.169}, "sites": [["Ba", "4b", 0, 0.5, 0], ["Rh", "2a", 0, 0, 0.2416], ["H", "2a", 0, 0, 0.017], ["H", "8c", 0.2108, 0.2108, 0.2524]], "relaxed_in": "r²SCAN", "starting_structure": "a calculated one, made by putting other elements into a structure from the Materials Project or the Crystallography Open Database and relaxing it with the learned potential PET-OMat"}, "ground_state": {"method": "r²SCAN", "program": "dft", "energy_above_hull_meV_per_atom": 0, "magnetic_order": "none"}, "notes_on_the_results": {"notes": ["Without the coupling, neither edge is a threefold level that lies clear of the other bands, so no split-off energy is given.", "Spins at the valence edge: the band's two branches lie 20 meV apart. The edge is a valley away from the k-points at which time reversal makes them meet, so it has no linear coefficient. Of such points the band comes nearest to the edge at the zone-boundary point k = (0.5, 0.5, 0), 77 meV lower, near which its branches part by 2αk, with α of 0.10 eV Å along [1 −1 0], 0.06 along [1 1 0], and next to nothing at right angles to both.", "Spins at the conduction edge: the band's two branches lie within 1 meV of each other. The edge is a valley away from the k-points at which time reversal makes them meet, so it has no linear coefficient. Of such points the band comes nearest to the edge at the zone-boundary point k = (0, 0, 1), 11 meV higher, near which its branches part by 2αk, with α of 0.07 eV Å across [0 0 1] and next to nothing along it.", "The remaining notes are on the crystal's structure and ground state.", "At its size, the gap in r²SCAN is typically 20 to 40% too narrow, by our tests, and can be under half the real one."]}, "run_times": {"this_property": ["r²SCAN+SOC single point with band energies (8 atoms, 5×5×5 k-mesh, with a search for the band edges over many further k-points): 10 s on 16 vCPUs (AMD EPYC)."]}}